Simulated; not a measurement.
{"formula": "Mn3Sb5O9I3", "space_group": "P-1", "property": "effective masses", "method": {"name": "r²SCAN+U+rVV10 without spin–orbit coupling or phonons, as the bare bands' conductivity masses, averaged over each edge's carriers at 300 K", "program": "The DFT code and BoltzTraP2 26.3.1"}, "notes": ["A carrier's mass is the harmonic mean over directions.", "The distance to the next band is the least at one k-point, among the states within 0.1 eV of the edge.", "Spin–orbit coupling on its heavy atoms can change the masses markedly.", "The moments are held in their order, which a real crystal may have lost at 300 K. Another order, even of nearly the same energy, can halve or double a heavy mass.", "These masses can depend strongly on the U, and with the same U two codes differed by a quarter in one of our tests. Real carriers in such a crystal may hop as small polarons, which are left out.", "Coordinates of k are in the reciprocal axes of the conventional cell.", "The remaining notes are on the crystal's structure and ground state.", "In our tests on oxides, the gap in r²SCAN with a U missed measured ones by 0.5 eV on average, and was about as often too wide as too narrow.", "r²SCAN+U+rVV10 can choose the wrong magnetic order, or give one to a crystal that really has none."], "caution": "Some of these results are doubtful; see the notes after them.", "values": {"electron_mass_mₑ": 1.6, "electron_masses_by_direction_mₑ": {"at 13° from [101]": 0.76, "at 13° from the normal to the ac plane": 2.5, "at 15° from [10−1]": 7.1}, "electron_mass_within_layers_mₑ": 1.4, "electron_density_of_states_mass_mₑ": 3.7, "effective_density_of_conduction_states_at_300_K_per_cm3": 1.8e+20, "conduction_bottom_at": "zone-boundary point k = (0.5, 0.5, 0.5)", "distance_to_the_next_conduction_band_of_its_spin_eV": 0.24, "hole_mass_mₑ": 5.8, "hole_masses_by_direction_mₑ": {"at 26° from [1−1−1]": 3.4, "at 26° from b": 7.3, "at 6° from [101]": 12}, "hole_mass_within_layers_mₑ": 5.8, "hole_density_of_states_mass_mₑ": 4.8, "effective_density_of_valence_states_at_300_K_per_cm3": 2.6e+20, "valence_top_at": "zone-boundary point k = (0, 0.5, 0.5)", "distance_to_the_next_valence_band_of_its_spin_eV": 0.01}, "structure": {"cell": {"a": 8.167, "b": 8.793, "c": 12.284, "alpha": 77.63, "beta": 84.8, "gamma": 69.67}, "sites": [["Mn", "2i", 0.0212, 0.4716, 0.1297], ["Mn", "2i", 0.2931, 0.5105, 0.6451], ["Mn", "2i", 0.3914, 0.4058, 0.9347], ["Sb", "2i", 0.1214, 0.3127, 0.4985], ["Sb", "2i", 0.1833, 0.7765, 0.98], ["Sb", "2i", 0.215, 0.1686, 0.7991], ["Sb", "2i", 0.2409, 0.6644, 0.2584], ["Sb", "2i", 0.4709, 0.2818, 0.2476], ["O", "2i", 0.0257, 0.7601, 0.135], ["O", "2i", 0.0808, 0.2668, 0.6593], ["O", "2i", 0.1387, 0.5328, 0.5132], ["O", "2i", 0.1465, 0.565, 0.9804], ["O", "2i", 0.2188, 0.4469, 0.2357], ["O", "2i", 0.2308, 0.3869, 0.8043], ["O", "2i", 0.351, 0.7021, 0.1056], ["O", "2i", 0.4371, 0.6476, 0.9045], ["O", "2i", 0.4926, 0.4758, 0.2954], ["I", "2i", 0.0932, 0.8378, 0.6813], ["I", "2i", 0.2846, 0.1302, 0.0807], ["I", "2i", 0.4821, 0.8055, 0.4251]], "relaxed_in": "r²SCAN+U+rVV10 (U = 1.7 eV on Mn)", "starting_structure": "a calculated one from the Materials Project"}, "ground_state": {"method": "r²SCAN+U+rVV10", "program": "dft", "energy_above_hull_meV_per_atom": 0, "magnetic_order": "antiferromagnetic"}, "notes_on_the_results": {"on_the_method": {"known_error": "We have no test on magnets or on bands as narrow as its holes', whose masses depend strongly on the functional and the U, and whose real carriers often hop as small polarons."}}, "run_times": {"this_property": ["r²SCAN+U+rVV10 single point with band energies, 9 runs (40 atoms, 64 k-points, spin-polarised): from 71 s (bands at 1 k-point) to 11 min (bands at 282 k-points) on 16 vCPUs (AMD EPYC), summing to 59 min.", "BoltzTraP2, band interpolation and Boltzmann transport (40 atoms, 14 bands, 757 irreducible k-points): 26 s on 4 vCPUs (Intel Xeon).", "Together these used 16 vCPU-hours."]}}